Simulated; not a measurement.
{"formula": "Ce2ZrTiN5", "space_group": "Cmc2_1", "property": "electric field gradients and quadrupole couplings", "method": {"name": "r²SCAN", "program": "dft", "known_error": "In our tests on 74 crystals, none a known magnet or with a U, 83 quadrupole couplings lay typically 10% from the measured ones, but small ones can be far off, and in four salts with nearly degenerate d orbitals Fe's Mössbauer splittings were mostly 1.6 to 3 times too large."}, "notes": ["The gradients are for atoms at rest. Vzz is the tensor's principal value of largest size. A coupling is the size of eQVzz/h, for the isotope's tabulated quadrupole moment Q (Stone, IAEA, INDC(NDS)-0833, 2021). A site's number counts its element's sites in the structure's order.", "Spin–orbit coupling is left out, which can move the gradients at and beside Ce. In our tests it moved some heavy elements' by next to nothing, and Bi's in Bi₂Se₃ by over half.", "The gradients are those of the magnetic state, whose order, uneven filling of the orbitals or slight distortion can give a site a gradient or an asymmetry that the structure's symmetry forbids. Where it makes a site's atoms differ, the largest is given. An NQR line leaves out the hyperfine field of that order, which would split it.", "The remaining notes are on the crystal's structure and ground state.", "r²SCAN leaves the 4f electron of trivalent Ce at the Fermi level, which can make an insulator a metal. A partly filled 4f shell has several states in r²SCAN, and a calculation can end in one that is up to 0.1 eV per atom above the lowest.", "r²SCAN can give a metal moments that are too large, or that the real one lacks, and can choose the wrong order."], "caution": "Some of these results are doubtful; see the notes after them.", "values": {"sites": {"Ce1": {"Vzz_1e21_V_per_m2": null}, "Ce2": {"Vzz_1e21_V_per_m2": null}, "Zr": {"Vzz_1e21_V_per_m2": 5.61, "asymmetry": 0.02, "isotope": "91Zr", "quadrupole_coupling_size_MHz": 23.9, "highest_NQR_line_MHz": 7.16}, "Ti": {"Vzz_1e21_V_per_m2": 3.81, "asymmetry": 0.57, "isotope": "49Ti", "quadrupole_coupling_size_MHz": 22.7, "highest_NQR_line_MHz": 4.71}, "N1": {"Vzz_1e21_V_per_m2": -2.11, "asymmetry": 0.65, "Vzz_axis": "along a", "isotope": "14N", "quadrupole_coupling_size_MHz": 1.04, "highest_NQR_line_MHz": 0.951}, "N2": {"Vzz_1e21_V_per_m2": 1.03, "asymmetry": 0.45, "Vzz_axis": "along a", "isotope": "14N", "quadrupole_coupling_size_MHz": 0.51, "highest_NQR_line_MHz": 0.439}, "N3": {"Vzz_1e21_V_per_m2": 1.68, "asymmetry": 0.49, "Vzz_axis": "at 88° to its shortest bond (to Zr)", "isotope": "14N", "quadrupole_coupling_size_MHz": 0.83, "highest_NQR_line_MHz": 0.725}, "N4": {"Vzz_1e21_V_per_m2": -2.55, "asymmetry": 0.5, "Vzz_axis": "along its bonds to Ti and Zr", "isotope": "14N", "quadrupole_coupling_size_MHz": 1.26, "highest_NQR_line_MHz": 1.1}, "N5": {"Vzz_1e21_V_per_m2": -0.82, "asymmetry": 0.6, "Vzz_axis": "towards a neighbouring Ti", "isotope": "14N", "quadrupole_coupling_size_MHz": 0.403, "highest_NQR_line_MHz": 0.363}}}, "structure": {"cell": {"a": 3.383, "b": 13.527, "c": 10.456}, "sites": [["Ce", "4a", 0, 0.1122, 0], ["Ce", "4a", 0, 0.1392, 0.4089], ["Zr", "4a", 0, 0.2153, 0.692], ["Ti", "4a", 0, 0.4827, 0.224], ["N", "4a", 0, 0.0532, 0.6459], ["N", "4a", 0, 0.2804, 0.0381], ["N", "4a", 0, 0.3085, 0.3181], ["N", "4a", 0, 0.375, 0.6825], ["N", "4a", 0, 0.4938, 0.9044]], "relaxed_in": "r²SCAN", "starting_structure": "a calculated one from the Alexandria database"}, "ground_state": {"method": "r²SCAN", "program": "dft", "energy_above_hull_meV_per_atom": 36, "magnetic_order": "antiferromagnetic", "kind_of_order_is_decided_in_this_method": false}, "notes_on_the_results": {"notes": ["In 10²¹ V/m², Vzz comes out as −10.4 (asymmetry 0.81) at Ce1 and +12.6 (asymmetry 0.92) at Ce2. That isn't given as a value, since the f shell may be partly filled, and this calculation can't be relied on for which of its orbitals are filled.", "By Löwdin's projections, N1's p orbital along the axis of Vzz holds 1.42 electrons, and the two across it 1.39 each on average; N3's p orbital along the axis of Vzz holds 1.36 electrons, and the two across it 1.41 each on average; N4's p orbital along the axis of Vzz holds 1.43 electrons, and the two across it 1.36 each on average. These counts move charge from anions to cations, so they compare only between sites with like neighbours, and to about 0.03 electron. In our tests an imbalance of under 0.2 electron followed the gradient poorly.", "At Zr and Ti, a coarser mesh of k-points may change the gradient by up to a quarter, or by 0.04 × 10²¹ V/m² where it is small.", "Where the asymmetry is near 1, Vzz's sign and axis say little.", "The remaining notes are on the crystal's structure and ground state.", "The magnetic order is undecided, since the lowest states are too close to rank with confidence."]}, "run_times": {"this_property": ["r²SCAN single point with electric field gradients, 2 runs (36 atoms, spin-polarised): 8.9 min (108 k-points) and 16 min (216 k-points) on 16 vCPUs (Intel Xeon).", "r²SCAN single point (36 atoms, 216 k-points, spin-polarised): 15 min on 16 vCPUs (Intel Xeon).", "Together these used 11 vCPU-hours."]}}